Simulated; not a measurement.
{"material": "rutile TiO₂, as a (111) film at −1% biaxial strain", "wanted": "its permittivity, soft modes and gap, as a capacitor's dielectric", "series": ["rutile TiO₂, as a (hkl) film at −1% biaxial strain: the film's plane changes", "rutile TiO₂, as a (111) film under biaxial strain: the strain changes"], "method": "Plane-wave PAW DFT in VASP 6.6.1 (a patched build, r10), at 0 K and without spin, in a neutral periodic cell, Ti₈O₁₆. It has a cutoff of 600 eV, mostly the GW potentials, a correction for Pulay stress, and 16 k-points, moved a quarter of a step off Γ. The learned potential PET-MAD searched for distortions from 33 shaken starts, and PBEsol relaxed its lowest minimum. Each functional relaxed the atoms and the lattice itself, and went on downhill wherever a vibration at Γ was unstable, alone or with a strain, whose stiffness was taken from the learned potential. So only distortions with this cell's period were tried. The film is a bulk cell with no surfaces, which can stretch and shear out of its plane. Its strain is counted from the stress-free cell's lattice in the same functional, made tetragonal at its own volume, and is positive in tension. Force constants are by central differences: along all 69 directions in PBEsol, and along the soft and polar ones (13 in r²SCAN+rVV10 and 13 in the LDA) in the others, with PBEsol's between the rest. Optical permittivities and Born charges are by perturbation theory, which VASP doesn't have for meta-GGAs. So each permittivity that is labelled r²SCAN+rVV10 has that functional's structure and forces, but PBEsol's optical part and Born charges on that structure. For fields of 1 MV/cm, the atoms are relaxed at fixed strain under the field's forces on their zero-field Born charges, with the symmetry that the field leaves. Gaps are on a finer mesh through Γ. A hybrid's is for the r²SCAN+rVV10 structure, as PBEsol's gap there plus the hybrid's change from it on a coarse mesh. The dielectric-dependent hybrid is PBE0 with its share of exact exchange set to 1 over PBEsol's mean optical permittivity there.", "definitions": "Permittivities are relative and at fixed strain, for one domain with classical ions at 0 K, and have no part from moving walls, hopping defects or carriers. a, b and c are the conventional axes of the ideal rutile structure, as this cell deforms them. Where it shears them, values along a, b and c are along the three perpendicular directions that lie nearest to them. A mean is a third of the trace. A numerical range is for every force constant being 0.1 eV/Å² stiffer or softer, and a permittivity is given as over a value where a direction that carries a dipole is too flat to resolve. The permittivity between two fields is the change in electric displacement over the change in field, each applied to the relaxed cell. An axis's soft mode is the lowest transverse vibration that gives at least a tenth of the ions' permittivity along it, or else the one that gives most. Where several give about a tenth, a slight change in the forces can change which that is. Even with no strain, a film's plane can split equal vibrations, and so their share. A negative frequency is an imaginary one. A polar distortion is one that allows a polarisation which the ions on their ideal sites wouldn't, and may be only a dopant's off-centring. Shifts are from the nearest ideal sites, less the anions' mean shift. Their polarisation has no part from the electrons, and includes that of the atoms that move around a dopant or vacancy, which isn't ferroelectricity. Space groups hold within 0.012 Å, and coordinations are Hoppe's effective ones. A cell's framework is the bonds of the cations on Ti's sites, up to 1.3 times each one's mean length. The cell counts as its phase while it keeps most of the ideal framework's bonds, gains few others, and keeps roughly its shape, so it may be tilted, distorted, or rebuilt around a dopant.", "known_errors": ["Against measurements, where the first method is judged by marks that were set beforehand. In these checks alone, a cell with any polar distortion counts as having a 1/ε of 0, since none of the measured crystals is ferroelectric.", "1/ε of rutile, anatase, SnO₂ and GeO₂ at room temperature, in r²SCAN+rVV10, PBEsol and the LDA: 7 values are off by a mean 27%, 31% and 21%, or with signs −23%, −31% and −19% (mark 20%). That misses.", "1/ε of rutile, titanates and BaZrO₃ under 50 K, in r²SCAN+rVV10, PBEsol and the LDA: 6 values are off by a mean 32%, 49% and 31%, or with signs −27%, −49% and −2.7% (mark 20%). That misses.", "1/ε between undoped oxides or their axes, in r²SCAN+rVV10, PBEsol and the LDA: 20 changes are off by 23%, 24% and 26% of their mean size (mark 50%); the sign is right in 20, 20 and 20 of 20 (mark 80%). That passes. Scored again afterwards, with each polar cell's own permittivity: 20 changes are off by 24%, 26% and 26% of their mean size; the sign is right in 20, 19 and 20 of 20.", "Anatase's soft mode under strain, with no measurement on strained rutile, in r²SCAN+rVV10, PBEsol and the LDA: 3 changes are off by 113%, 121% and 62% of their mean size (mark 50%); the sign is right in 3, 3 and 3 of 3 (mark 100%). That misses.", "SrTiO₃'s permittivity between ±1 MV/cm at room temperature, from a fit that is probably extrapolated, and which of two directions in rutile a field lowers more, in r²SCAN+rVV10, PBEsol and the LDA: 1 value is off by 39%, 54% and 17%, or with signs 39%, 54% and 17% (mark 30%); the sign is right in 1, 1 and 1 of 1 (mark 100%). That misses.", "Undoped oxides' soft modes at room temperature, in r²SCAN+rVV10, PBEsol and the LDA: 11 values are off by a mean 17%, 27% and 15%, or with signs −14%, −27% and −9% (mark 15%). That misses.", "Lattice constants from rutile to RuO₂, IrO₂ and SnO₂, in r²SCAN+rVV10, PBEsol and the LDA: 6 changes are off by 10%, 17% and 16% of their mean size (mark 20%); the sign is right in 6, 6 and 6 of 6 (mark 100%). That passes.", "Undoped oxides' lattice constants at room temperature, in r²SCAN+rVV10, PBEsol and the LDA: 12 values are off by a mean 0.2%, 0.3% and 1.2%, or with signs −0.2%, −0.3% and −1.2% (mark 0.5%). That passes.", "Undoped oxides' optical permittivity, which for the first method is PBEsol's on its structure, in r²SCAN+rVV10, PBEsol and the LDA: 7 values are off by a mean 15%, 16% and 15%, or with signs 15%, 16% and 15% (mark 10%). That misses.", "Undoped oxides' gaps, mostly optical ones, in HSE06, the dielectric-dependent hybrid, r²SCAN+rVV10, PBEsol and the LDA: 18 values are off by a mean 8%, 6%, 29%, 42% and 40%, or with signs −2.6%, 3.0%, −29%, −42% and −40% (mark 10%); 11 changes are off by 38%, 20%, 38%, 48% and 43% of their mean size (mark 50%); the sign is right in 10, 11, 10, 9 and 10 of 11 (mark 80%). That passes.", "Undoped rutile TiO₂ is much too soft here. Its permittivity in r²SCAN+rVV10 is about 270 along a and 440 along c, against a measured 90 and 167 at room temperature, and 115 and 251 at 4 K (Samara and Peercy). So it probably turns polar too readily with strain or dopants. In PBEsol even the stress-free crystal distorts, by its vibration at (½, ½, ¼), which the real one doesn't.", "A ferroelectric cell's permittivity is that of one frozen domain. So a dopant or strain that makes it more polar can lower it here, and yet raise it at room temperature, by bringing the Curie point nearer. No such permittivity has a check against measurements.", "A finer k-mesh moved a soft mode's force constant by up to 0.1 eV/Å² in rutile, anatase and SrTiO₃, which is about 3% of a permittivity of 100, and 30% of one of 1,000. Equivalent axes can differ by as much. Four cases were repeated whole on finer meshes, which moved their gaps by under 1%.", "In the first 63 repeats in Quantum ESPRESSO, with other potentials, PBEsol's 1/ε differed by a median 3%. Soft crystals differed more: KTaO₃'s permittivity was about 330 here and 2,500 there, and BaO's 109 and 75.", "The learned potential slightly favours polar forms. Of the first 135 cells that were searched again from another seed, two ended lower, by 1 and 4 meV per formula unit. "], "doubts": ["Some of these results are doubtful; see the notes after them."], "static_permittivity_normal_to_the_film": {"r²SCAN+rVV10": 382, "PBEsol": 690, "LDA": 286}, "static_permittivity_along_a_b_c": {"r²SCAN+rVV10": [218, 218, 315], "PBEsol": [282, 282, 610], "LDA": [172, 172, 254]}, "mean_static_permittivity": {"r²SCAN+rVV10": 251, "PBEsol": 391, "LDA": 199}, "principal_static_permittivities": {"r²SCAN+rVV10": [149, 221, 382], "PBEsol": [188, 272, 710], "LDA": [127, 184, 288]}, "optical_permittivity_along_a_b_c": {"PBEsol on the r²SCAN+rVV10 structure": [7.46, 7.46, 8.78], "PBEsol": [7.39, 7.39, 8.77], "LDA": [7.5, 7.5, 8.8]}, "normal to the film": {"static_permittivity's_numerical_range": {"r²SCAN+rVV10": [351, 421], "PBEsol": [590, 830], "LDA": [268, 306]}, "permittivity_between_fields_of_±1_MV_per_cm": {"r²SCAN+rVV10": 247, "PBEsol": 318, "LDA": 219}, "polarisation_gained_in_each_field_uC_per_cm2": {"r²SCAN+rVV10": [21.76, 21.76], "PBEsol": [28.06, 28.06], "LDA": [19.31, 19.31]}, "energy_stored_in_each_field_J_per_cm3": {"r²SCAN+rVV10": [8.97, 8.97], "PBEsol": [9.47, 9.47], "LDA": [8.55, 8.55]}}, "soft_mode_along_a_b_c_per_cm": {"r²SCAN+rVV10": [84, 84, 84], "PBEsol": [65, 65, 65], "LDA": [93, 93, 93]}, "its_share_of_the_ions'_permittivity": {"r²SCAN+rVV10": [0.21, 0.21, 0.27], "PBEsol": [0.28, 0.28, 0.53], "LDA": [0.12, 0.12, 0.19]}, "the_cell's_lowest_and_highest_optical_vibration_per_cm": {"PBEsol": [9, 812]}, "gap_eV": {"r²SCAN+rVV10": 2.22, "PBEsol": 1.86, "LDA": 1.84, "HSE06": 3.42, "dielectric-dependent hybrid": 3.01}, "dielectric-dependent_hybrid's_share_of_exact_exchange": 0.127, "space_group": {"r²SCAN+rVV10": "C2/m", "PBEsol": "C2/m", "LDA": "C2/m"}, "a_b_c_A": {"r²SCAN+rVV10": [4.55, 4.55, 2.954], "PBEsol": [4.56, 4.56, 2.943], "LDA": [4.518, 4.518, 2.923]}, "angles_deg": {"r²SCAN+rVV10": [89.3, 89.3, 89.7], "PBEsol": [89.3, 89.3, 89.7], "LDA": [89.3, 89.3, 89.7]}, "volume_per_formula_unit_A3": {"r²SCAN+rVV10": 30.58, "PBEsol": 30.59, "LDA": 29.84}, "mean_polar_shift_of_Ti_along_a_b_c_A": {"r²SCAN+rVV10": [0.0, 0.0, 0.0], "PBEsol": [0.0, 0.0, 0.0], "LDA": [0.0, 0.0, 0.0]}, "saddles_that_it_left": {"PBEsol": ["C2/m, with a vibration of 21i per cm, for a gain of 0.01 meV per formula unit"]}, "as_a_film": {"normal_along_a_b_c": [0.48, 0.48, 0.74], "mean_stress_in_the_plane_GPa": {"r²SCAN+rVV10": -4.6, "PBEsol": -4.2, "LDA": -4.6}, "energy_over_the_stress-free_cell_meV_per_formula_unit": {"r²SCAN+rVV10": 8.7, "PBEsol": 7.9, "LDA": 8.3}}, "what_explains_them_in_r²SCAN+rVV10": {"by_element": {"Ti": {"mean_bond_A": 1.947, "shortest_bond_A": 1.937, "coordination": 6.0, "largest_shift_A": 0.0, "mean_PBEsol_born_charge_along_a_b_c_e": [6.36, 6.36, 7.6]}, "O": {"largest_shift_A": 0.01, "mean_PBEsol_born_charge_along_a_b_c_e": [-3.18, -3.18, -3.8]}}, "framework's_bonds": {"ideal": 48, "lost": 0, "new": 0}, "valence_edge": {"over_the_mean_potential_at_the_oxygen_cores_eV": 122.81, "elements'_shares": {"O": 0.98}}, "conduction_edge": {"over_the_mean_potential_at_the_oxygen_cores_eV": 125.03, "elements'_shares": {"Ti": 0.97}}}, "changes": {"from": "rutile TiO₂, as a (111) film at 0% biaxial strain", "1000 over the static permittivity normal to the film": {"r²SCAN+rVV10": -0.2, "PBEsol": -0.2, "LDA": -0.2, "methods_agree_on_the_sign": "too close to tell"}, "1000 over the mean static permittivity": {"r²SCAN+rVV10": 0.9, "PBEsol": 0.5, "LDA": 0.9, "methods_agree_on_the_sign": "yes"}, "the permittivity between fields of ±1 MV/cm normal to the film": {"r²SCAN+rVV10": -7.0, "PBEsol": -17.0, "LDA": -1.0, "methods_agree_on_the_sign": "too close to tell"}, "the gap, in eV": {"r²SCAN+rVV10": 0.01, "PBEsol": -0.01, "LDA": 0.0, "HSE06": 0.02, "dielectric-dependent hybrid": 0.01, "methods_agree_on_the_sign": "too close to tell"}}, "r²SCAN+rVV10_structure": {"cell_A": [[4.562, 4.562, 0.066], [4.538, -4.538, 0.0], [-4.575, -0.036, -5.942]], "fractional_positions": {"Ti": "0.3750 0.8750 0.7500; 0.1250 0.6250 0.2500; 0.8750 0.3750 0.7500; 0.2500 0.2500 0.5000; 0.6250 0.1250 0.2500; 0.0000 0.0000 0.0000; 0.7500 0.7500 0.5000; 0.5000 0.5000 0.0000", "O": "0.3750 0.1790 0.7500; 0.3750 0.5710 0.7500; 0.0531 0.7492 0.4983; 0.4469 0.7508 0.5017; 0.1250 0.3210 0.2500; 0.1250 0.9290 0.2500; 0.1969 0.5008 0.0017; 0.8750 0.0710 0.7500; 0.8750 0.6790 0.7500; 0.5531 0.2492 0.4983; 0.9469 0.2508 0.5017; 0.6250 0.4290 0.2500; 0.3031 0.9992 0.9983; 0.6969 0.0008 0.0017; 0.6250 0.8210 0.2500; 0.8031 0.4992 0.9983"}}, "notes_on_the_results": {"doubts": ["The functionals differ more than twofold on the static permittivity normal to the film.", "In PBEsol a vibration is so flat that the space group, and the directions of any tilts or polarisation, aren't settled."]}, "run_times": ["a search with the learned potential PET-MAD, 2 runs (24 atoms): 63 to 76 s each on 16 vCPUs (AMD EPYC).", "PBEsol relaxation in VASP, 7 runs (24 atoms): 350 to 577 s each on 16 vCPUs (AMD EPYC, Intel Xeon).", "PBEsol forces on displaced atoms in VASP, 14 runs (24 atoms): 512 to 1,082 s each on 16 vCPUs (AMD EPYC, Intel Xeon).", "r²SCAN+rVV10 relaxation in VASP, 2 runs (24 atoms): 962 to 1,492 s each on 16 vCPUs (AMD EPYC).", "PBEsol permittivity and Born charges by perturbation theory in VASP, 3 runs (24 atoms): 869 to 1,226 s each on 16 vCPUs (AMD EPYC, Intel Xeon).", "r²SCAN+rVV10 forces on displaced atoms in VASP, 5 runs (24 atoms): 730 to 1,026 s each on 16 vCPUs (AMD EPYC, Intel Xeon).", "r²SCAN+rVV10 relaxation under constant forces in VASP, 2 runs (24 atoms): 960 to 1,238 s each on 16 vCPUs (AMD EPYC, Intel Xeon).", "r²SCAN+rVV10 levels on a fine mesh in VASP (24 atoms): 431 s on 16 vCPUs (Intel Xeon).", "PBEsol relaxation under constant forces in VASP (24 atoms): 677 s on 16 vCPUs (AMD EPYC).", "PBEsol levels on a fine mesh in VASP, 3 runs (24 atoms): 241 to 331 s each on 16 vCPUs (AMD EPYC).", "LDA relaxation in VASP, 2 runs (24 atoms): 442 to 877 s each on 16 vCPUs (AMD EPYC).", "LDA forces on displaced atoms in VASP, 2 runs (24 atoms): 286 to 741 s each on 16 vCPUs (AMD EPYC, Intel Xeon).", "LDA permittivity and Born charges by perturbation theory in VASP (24 atoms): 1,088 s on 16 vCPUs (AMD EPYC).", "LDA relaxation under constant forces in VASP (24 atoms): 440 s on 16 vCPUs (AMD EPYC).", "LDA levels on a fine mesh in VASP (24 atoms): 131 s on 16 vCPUs (Intel Xeon).", "HSE06 single point in VASP, 2 runs (24 atoms): 667 to 672 s each on 32 vCPUs (AMD EPYC).", "dielectric-dependent hybrid single point in VASP (24 atoms): 414 s on 32 vCPUs (AMD EPYC)."]}